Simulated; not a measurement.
{"property": "how strain changes a point defect's energies", "host": "fluorite-type CoSi2", "formula": "CoSi2", "defect": "Al on a site of Co", "symbol": "Al_Co", "method": "Plane-wave PAW DFT, in a supercell of 96 sites with 6×6×6 k-points, Methfessel–Paxton smearing of 0.2 eV and the defect's own symmetry, at 0 K and without vibrations, dispersion or spin–orbit coupling. It started on that site and was rattled and relaxed, and no other site was searched. PBEsol relaxed the atoms to 0.005 eV/Å without strain, and to 0.01 at each strain of the series. r²SCAN and RPBE each moved the atoms again, without strain. Each method has its own lattice and elastic constants, and its cutoff's middle is 390 eV in PBEsol, 570 eV in r²SCAN and 390 eV in RPBE. Each relaxed cell was searched for lower electronic states of that symmetry. A strained one starts from the unstrained structure and magnetic order, so another form may come lower under strain. Dipoles come from the stress less the perfect supercell's, averaged over the defect's own symmetry.", "known_error": "On about 4×4×4 k-points the main method (PBEsol, or RPBE in Fe, Co and Ni) missed 63 measured volumes of solutes and vacancies in elemental metals by just over 25% of their mean size on average, with every clear sign right, which narrowly fails a mark that was set beforehand. It was worst in iron and for both vacancies that were checked, whose contractions came out about twice the measured ones. No compound was checked. The series' departures from straight lines depend on the k-mesh, and are unsure.", "definitions": "Strain and stress are positive in tension. The conventional cell's a lies along x and its b in the plane of x and y, and tensors are listed as xx, yy, zz, yz, xz and xy. The elastic dipole is minus the formation energy's slope in the strain, with the atoms' chemical potentials fixed. The relaxation volume is that energy's slope in the pressure, where 1 Å³ is 6.24 meV/GPa. It's the crystal's change of volume at a fixed number of sites. An atom's listed neighbours are only its nearest, and may leave out bonds that are over about a tenth longer. Under biaxial strain the crystal is a film on the named plane with a free face, and under uniaxial stress a bar along the named direction with free sides, both by linear elasticity.", "notes": [], "host_crystal": {"space_group": "Fm-3m", "a_b_c_Å": {"PBEsol": [5.312, 5.312, 5.312], "r²SCAN": [5.315, 5.315, 5.315], "RPBE": [5.391, 5.391, 5.391]}, "volume_per_atom_Å3": {"PBEsol": 12.49, "r²SCAN": 12.51, "RPBE": 13.05}, "bulk_modulus_GPa": {"PBEsol": 194, "r²SCAN": 197, "RPBE": 171}, "elastic_constants_in_PBEsol_GPa": {"C11": 263, "C12": 160, "C44": 96}}, "structure_in_PBEsol": {"point_group_within_0.04_Å": "m-3m", "in_words": "One Al has 8 Si at 2.48 Å, and lies on a site of Co, which in the perfect crystal has 8 neighbours at a mean 2.30 Å.", "nearest_atoms_Å": ["Al 0.00 0.00 0.00", "Si 1.43 1.43 1.43", "Si -1.43 -1.43 -1.43", "Si 1.43 1.43 -1.43", "Si 1.43 -1.43 1.43", "Si -1.43 1.43 -1.43", "Si 1.43 -1.43 -1.43", "Si -1.43 -1.43 1.43", "Si -1.43 1.43 1.43"]}, "Bader_charges_and_volumes_in_PBEsol": "Al +1.64 e and 6.6 Å³; the perfect host's Co -1.17 e and 13.5 Å³; the perfect host's Si +0.58 e and 12.0 Å³", "elastic_dipole_eV": {"PBEsol": [12.9, 12.9, 12.9, 0.0, 0.0, 0.0], "r²SCAN": [13.0, 13.0, 13.0, 0.0, 0.0, 0.0], "RPBE": [11.8, 11.8, 11.8, 0.0, 0.0, 0.0]}, "relaxation_volume_Å3": {"PBEsol": 10.6, "r²SCAN": 10.5, "RPBE": 11.1}, "slopes_of_the_formation_energy": {"meV_per_%_of_biaxial_strain": {"(0 0 1)": {"PBEsol": -101, "r²SCAN": -103, "RPBE": -89}}, "meV_per_%_of_strain_under_uniaxial_stress": {"[1 0 0]": {"PBEsol": -31, "r²SCAN": -32, "RPBE": -27}}}, "agreement_of_the_methods": "Each of the defect's volumes and slopes has 3 methods. Of the 3 that aren't close to zero, they agree on every sign, and their range is a median 14% of the largest size.", "series_in_PBEsol": {"hydrostatic_pressure": {"volume_change_%": [-1.5, 0.0, 1.5], "pressure_GPa": [3.02, 0.0, -2.81], "defect": {"change_in_formation_energy_meV": [195, 0, -193], "mean_distance_from_Al_to_its_8_nearest_Si_Å": [2.46, 2.475, 2.493]}}, "biaxial_strain_on_(0 0 1)": {"strain_%": [-2.0, -1.0, 0.0, 1.0, 2.0], "stress_GPa": [-4.57, -2.27, 0.0, 2.28, 4.63], "volume_change_per_unit_strain": 0.78, "defect": {"change_in_formation_energy_meV": [182, 95, 0, -108, -234], "mean_distance_from_Al_to_its_8_nearest_Si_Å": [2.46, 2.467, 2.475, 2.485, 2.497]}}, "uniaxial_stress_along_[1 0 0]": {"strain_%": [-1.0, 0.0, 1.0], "stress_GPa": [-1.47, 0.0, 1.36], "volume_change_per_unit_strain": 0.24, "defect": {"change_in_formation_energy_meV": [28, 0, -33], "mean_distance_from_Al_to_its_8_nearest_Si_Å": [2.473, 2.475, 2.479]}}}, "run_times": ["PBEsol relaxation, in the DFT code (96 atoms): 27 s on 16 vCPUs (AMD EPYC).", "PBEsol relaxation and search for lower states of the perfect supercell, in the DFT code (96 atoms): 55 s on 16 vCPUs (AMD EPYC).", "PBEsol relaxation and search for lower states, in the DFT code (96 atoms): 159 s on 16 vCPUs (AMD EPYC).", "PBEsol relaxations and searches for lower states under strain of the perfect supercell, in the DFT code, 3 runs (96 atoms): 101 to 382 s each on 16 vCPUs (AMD EPYC).", "PBEsol relaxations and searches for lower states under strain, in the DFT code, 3 runs (96 atoms): 176 to 465 s each on 16 vCPUs (AMD EPYC).", "r²SCAN relaxation and search for lower states of the perfect supercell, in the DFT code (96 atoms): 144 s on 16 vCPUs (AMD EPYC).", "r²SCAN relaxation and search for lower states, in the DFT code (96 atoms): 258 s on 16 vCPUs (AMD EPYC).", "RPBE relaxation and search for lower states of the perfect supercell, in the DFT code (96 atoms): 84 s on 16 vCPUs (AMD EPYC).", "RPBE relaxation and search for lower states, in the DFT code (96 atoms): 99 s on 16 vCPUs (AMD EPYC)."]}